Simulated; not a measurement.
{"formula": "Sc3Fe2Ge3", "space_group": "Cmcm", "property": "altermagnetism and spin splitting", "method": {"name": "r²SCAN", "program": "dft", "known_error": "Its classing of a given order agreed with a second analysis for all 137 antiferromagnets in our tests, so it is as sure as the calculated order and structure."}, "notes": ["In the calculated order, spins are opposed in all of the Fe–Fe pairs at 3.10 Å and in none at 4.01 Å. The real crystal's pattern can be another.", "The remaining notes are on the crystal's structure and ground state.", "r²SCAN puts the magnetic metals Cr, Fe and Co too low in energy beside many of their compounds, so one that has been made can seem unstable, most of all where that element is among its competing phases.", "r²SCAN can give a metal moments that are too large, or that the real one lacks, and can choose the wrong order."], "structure": {"cell": {"a": 4.01, "b": 10.223, "c": 13.331}, "sites": [["Sc", "4c", 0, 0.1424, 0.25], ["Sc", "8f", 0, 0.4195, 0.1136], ["Fe", "8f", 0, 0.2797, 0.5856], ["Ge", "4c", 0, 0.8408, 0.25], ["Ge", "8f", 0, 0.112, 0.0432]], "relaxed_in": "r²SCAN", "starting_structure": "a calculated one from the Open Quantum Materials Database"}, "values": {"is_altermagnet": false, "largest_spin_moment_within_a_sphere_μB": 2.32, "best_other_order_less_best_altermagnet_meV_per_magnetic_atom": -61}, "ground_state": {"method": "r²SCAN", "program": "dft", "energy_above_hull_meV_per_atom": 53, "magnetic_order": "antiferromagnetic"}, "notes_on_the_results": {"notes": ["It isn't an altermagnet, since an inversion takes one spin's atoms to the other's, which makes the two spins' bands the same at every k-point. Of the orders that were searched, the best altermagnet lies 61 meV per Fe higher. That compares the best order of each sort on the structure and k-points of the search's rougher runs, and so leaves out what each gains by relaxing."]}}